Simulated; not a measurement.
{"material": "amorphous Si₆₈Nb₂₇La₅ oxide", "nominal_atomic_percent": {"La": 1.61, "Nb": 8.68, "O": 67.85, "Si": 21.86}, "how_its_cells_were_made": "The learned potential PET-MAD-S 1.6 cooled 6 melts of about 98 atoms (starting temperature 4100 to 4500 K) at 90 to 99 K/ps, with its pressure corrected to DFT's, to 45% of their starting temperature, and then to 300 K in a few ps. VASP, in r²SCAN+rVV10 without spin, then relaxed each glass's atoms and volume at 0 K. Springs kept the hot anions from pairing. So fast a quench leaves more disorder than a real glass has, and the composition may really crystallise or unmix.", "cell": "Number 5 of 6. One cell's values scatter about the glass's.", "atoms_in_the_cell": {"La": 2, "Nb": 8, "O": 65, "Si": 21}, "structure": {"method": "A learned potential's quench, last relaxed in r²SCAN+rVV10 by our DFT code.", "cubic_cell_side_angstrom": 11.481, "positions_angstrom": {"La": [[9.75, 9.29, 9.91], [7.7, 10.77, 5.98]], "Nb": [[3.84, 11.02, 7.41], [3.35, 9.35, 11.07], [6.8, 7.45, 10.03], [7.64, 3.86, 4.9], [9.67, 1.02, 9.13], [4.82, 5.2, 6.44], [0.51, 6.44, 3.32], [2.55, 3.81, 3.79]], "O": [[2.7, 8.88, 1.33], [9.5, 9.56, 7.06], [1.68, 2.38, 4.55], [9.19, 4.95, 5.31], [5.05, 9.73, 0.4], [0.4, 6.84, 1.05], [1.5, 4.81, 2.69], [8.31, 0.53, 8.1], [10.3, 5.58, 2.83], [9.33, 7.4, 1.23], [8.49, 7.2, 9.63], [4.98, 3.96, 7.83], [3.4, 1.06, 8.65], [10.87, 11.26, 8.77], [0.43, 9.15, 5.69], [6.46, 5.39, 5.79], [8.34, 2.95, 3.4], [6.21, 8.35, 8.38], [5.35, 11.41, 6.62], [6.66, 9.06, 4.82], [2.22, 7.33, 3.4], [5.87, 3.61, 3.94], [7.81, 5.3, 1.8], [6.21, 6.93, 3.14], [2.07, 9.93, 3.76], [10.87, 4.85, 7.32], [3.74, 3.02, 2.63], [5.81, 3.55, 10.43], [4.23, 7.93, 9.9], [10.19, 7.2, 6.26], [10.67, 2.16, 3.87], [5.09, 1.15, 10.82], [2.84, 11.21, 11.06], [10.86, 9.36, 0.43], [0.0, 2.37, 6.47], [11.17, 8.16, 2.99], [3.45, 4.76, 5.14], [1.78, 8.68, 10.09], [10.07, 5.1, 0.27], [7.17, 11.34, 0.93], [5.22, 4.97, 1.75], [4.35, 6.7, 7.39], [2.42, 11.0, 6.16], [9.35, 0.09, 10.87], [3.73, 9.08, 7.41], [7.72, 1.97, 11.12], [6.86, 9.18, 2.19], [11.21, 6.97, 10.11], [7.6, 2.64, 6.11], [6.3, 6.95, 0.39], [9.32, 1.21, 1.76], [0.11, 8.42, 8.13], [10.49, 2.75, 8.85], [4.44, 10.46, 9.37], [7.42, 9.2, 10.94], [8.67, 0.4, 4.26], [5.97, 2.47, 1.43], [3.5, 4.64, 9.84], [1.82, 6.33, 8.7], [1.08, 4.84, 10.76], [0.31, 0.14, 4.92], [5.95, 5.82, 9.38], [0.34, 5.68, 5.03], [1.46, 3.71, 8.36], [4.45, 8.85, 3.33]], "Si": [[3.93, 0.39, 10.03], [0.23, 1.73, 4.99], [4.61, 8.08, 8.3], [10.45, 5.65, 5.99], [6.06, 8.54, 3.45], [1.32, 10.38, 5.12], [11.43, 5.85, 11.28], [9.21, 1.59, 3.36], [11.45, 3.4, 7.74], [10.78, 8.15, 1.4], [8.42, 0.77, 0.52], [5.31, 3.51, 2.45], [5.06, 4.5, 9.4], [9.32, 5.79, 1.57], [2.89, 8.76, 2.96], [6.37, 6.11, 1.75], [6.62, 9.82, 0.74], [10.75, 8.65, 6.72], [6.13, 2.27, 11.31], [1.98, 4.85, 9.39], [0.97, 7.61, 9.21]]}}, "density": {"method": "The volume that VASP's r²SCAN+rVV10 gave after the learned potential's quench.", "known_error": "It was 4% from the measured density (root mean square) in 45 oxide glasses and dense films.", "g_per_cm3": 2.91}, "thermal_conductivity": {"method": "Calculated by the harmonic theory of Allen and Feldman, in r²SCAN+rVV10 without spin, by our plane-wave PAW DFT code. That relaxed the cell's atoms again at its volume, to 0.003 eV/Å, and found its force constants by perturbation theory, at 500 eV and Γ. They were interpolated to 4×4×4 wavevectors, with the long-ranged forces of the Born charges. A mode's diffusivity sums its couplings to the others by the heat flux, and we gave that sum's delta function a Gaussian's standard deviation of 1.4 meV, which is four spacings of the lower half of the modes. The modes have Bose–Einstein statistics, and the structure is frozen at every temperature. Anharmonicity, the long free paths of sound waves, any electrons' heat and a film's interfaces are left out.", "known_error": "It usually reads low, and it failed its check on films. For about 55 bulk oxide glasses at room temperature, it gave a median 0.8 of the measured value, and 0.65 to 1.1 for eight in ten. About a quarter of those were measured as diffusivities, which we multiplied by our own heat capacities. For 19 oxide and nitride films the median was 0.8 too, but that range was 0.5 to 1.6, and it predicted the changes between one laboratory's films no better than assuming none. In–Zn and In–Ga–Zn oxides read 0.45 to 0.75, and no oxide of Hf or Zr could be checked. Other temperatures are nearly unchecked, and the cold values can be much lower still, as Si₃N₄'s was at 100 K.", "cautions": ["Some of these results are doubtful; see the notes after them."], "at_300_k_w_per_m_k": 0.632, "along_x_y_and_z_at_300_k_w_per_m_k": [0.627, 0.596, 0.672], "by_temperature_w_per_m_k": {"100 K": 0.354, "150 K": 0.464, "200 K": 0.538, "250 K": 0.591, "300 K": 0.632, "400 K": 0.69, "500 K": 0.728, "600 K": 0.753}, "notes_on_the_results": {"cautions": ["In this cell, some interpolated modes away from Γ are imaginary, and are left out."]}}, "dielectric_response": {"method": "Perturbation theory in r²SCAN+rVV10 by our DFT code, on a shifted 2×2×2 mesh, with the ions' part from the harmonic modes at Γ. One soft mode can dominate that part in a cell.", "known_error": "These weren't themselves checked against measurements. In 356 oxide cells both constants were a median 2% above those of a method in VASP, whose static constant erred by about 25% against measured oxides. That one was 1.6 to 1.8 times too high for five of nine films with much La or Zr, and only 0.4 to 0.6 of the four highest measured constants, those of Nb₂O₅, SrTa₂O₆, LaLuO₃ and a bismuth borate.", "electronic_dielectric_constant": 2.63, "static_dielectric_constant": 6.01, "mean_born_charges_e": {"La": 4.01, "Nb": 4.55, "O": -1.8, "Si": 3.44}}, "run_times": ["r²SCAN+rVV10 relaxation, perturbation theory with a field and Allen–Feldman sums in our DFT code (96 atoms): 454 s on 16 vCPUs (AMD EPYC)."]}